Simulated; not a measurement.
{"film": "amorphous In–Zn oxide (In:Zn = 5:1)", "defect": "an added O₂ molecule", "series": "O₂ molecules in amorphous In–Zn oxide (In:Zn = 5:1), from site to site", "method": "Plane-wave PAW DFT in our DFT code, at the one k-point (¼, ¼, ¼) and at the film's own fixed lattice. r²SCAN found the structures, with the middle of a smooth cutoff at 330 eV in the searches and then at 540 eV. HSE06, DD-PBE0 and HISS are single points at those structures, at 510 eV. DD-PBE0 has 1/ε∞ = 0.244 of exact exchange, by the film's calculated ε∞, and HISS is a double range-separated hybrid. An even number of electrons was relaxed without spin, and then tested for a lower magnetic state in r²SCAN, but not in the hybrids. \"HSE06, relaxed\" is no single point, but has each structure converged again in HSE06. At each charge DFT relaxed starting structures about the site. Where a first round of those gave a form of the wanted sort, with an even number of electrons, a learned potential proposed more. The lowest form of that sort was taken, which needn't be the lowest in the cell. Where hops were searched, it then settled, step by step, into any lower minimum that it reaches with its charge kept, either over less than 0.2 eV or, if that minimum is no hop away, by a way no higher than its lowest hop. The film wasn't annealed about it. The two added O stay bonded: as a molecule at 0, a superoxide at −1 and a peroxide at −2. Unlike other even forms, the molecule was relaxed with spin, as a triplet, and has to keep at least 1.4 of its spin of 2 on its own atoms. Two separate added O may lie lower, and so may the charge −4, as two oxide ions. The first starts lay within about 3.5 Å of the chosen O, and were followed wherever they relaxed to. No dispersion correction was added, which would lower a molecule's energy in the film. Its turning and rattling are treated as harmonic vibrations, which is crude in a wide void. A formation energy has the Fermi level at the same method's conduction edge, counts O from ½O₂ at rest, and has Kumagai and Oba's correction for a charge's images. A level (q/q′) is the Fermi level at which those charges' lowest forms tie. Unless they say otherwise, levels are counted from the same method's conduction edge in the perfect cell, with its atoms at rest, so a positive one is in the band. The valence edge is that cell's highest filled level, and a level under it means that the holes would rather be in the band. Two charges' forms may lie at different places, and what is calculated from both then includes the energy of that move. The edges are from a 2×2×2 mesh through Γ. Electrons that spread over more than a quarter of the atoms are the band's, and give no value. Atoms' charges and spins, lengths and harmonic wavenumbers are r²SCAN's, the last with all but the defect's own atoms held. A free energy adds the ideal gases, those atoms' modes and an O₂'s spin states, less the chosen O's three modes for each O of the film that those atoms include or replace, and no other change in the film's vibrations or edges. To see whether the glass itself had relaxed, each of r²SCAN's forms was undone and relaxed, which can miss a gain. A form one hop away wasn't, and may include one. It's the end of a hop that was recorded, and others may end lower. In, Ga and Zn count as bonded to O, F or N within 2.65, 2.35 and 2.5 Å, and to Cl within 0.35 more. Two anions are bonded within 2.1 Å, or 2.3 with Cl. A metal's count of O leaves out an added O₂. Its bond to O is broken or made if it passes that length by 0.15 Å on both sides. Coordinates are in Å from the middle of the defect's anions, or from the O that has most of a lone hole, as are a form's distances to the chosen site and to other forms. The film's change leaves out any atom that is added or taken out, with its bonds.", "film's_making": "The film is modelled by 7 cubic, periodic and stoichiometric cells of 174 atoms, with no surface and no hydrogen of their own. A learned potential cooled each from a melt, at 30 K/ps from 1,900 to 700 K, at no pressure. Most compositions were cooled more slowly, but those like this one then tend to crystallise. 1 more of this film's cells was dropped for beginning to crystallise. r²SCAN relaxed the cells to zero pressure, though a cube keeps a shear stress of about 1 GPa, and aged them: it put a vacancy (neutral, and +2) or a proton at each O, or a hydride beside each metal atom, relaxed, undid that and relaxed again, and kept any form that was over 0.04 eV lower with no O–O or metal–metal bond. A wider search can still find lower ones. A sputtered or ALD film isn't made so, and its structure may differ.", "known_errors": "At 30 sites of ten such defects in three compositions, r²SCAN's search was repeated with up to twice the starts and other random shakes. Of their 55 forms, 51 kept their energy within 0.05 eV. The other four differed by 0.3 to 0.5 eV (20 to 35% of r²SCAN's mean gap), two each way, so a search can miss a lower form. In cells four times as large, relaxed again in r²SCAN at the lower cutoff and with no new search, 55 formation energies moved by 0.13 eV, and 39 levels by 0.12 (root mean squares; both about 9% of that gap). Those of charged added O, of two holes and of two trapped electrons moved by up to 0.5. At the same structures, 16 r²SCAN levels differed in VASP by 0.04 eV, and 47 formation energies by 0.08 (root mean squares; 3 and 6% of that gap). From each method's conduction edge, 27 two-electron levels of added O, and of N, F or Cl in an O's place, lay on average 0.60 eV higher in r²SCAN than in the RPA with G₀W₀'s edge, and 0.42 higher in HSE06 (20 and 14% of G₀W₀'s gap). DD-PBE0's and HISS's differed from the RPA's by 2 and 4% of it (root mean squares).", "lab_check": "No energy or level of this defect in an amorphous film was compared with a measurement, so those and their trends with composition are unchecked. We found no sound measured energy of a peroxide of In, Ga or Zn. In crystals, the enthalpies of making Li₂O₂, SrO₂ and BaO₂ from their metals' oxides and O₂ were compared with measured ones, at 298 K and with r²SCAN's harmonic modes. HSE06's were too high by 0.29 eV for each added O (a root mean square; 49% of their size), which misses our bar of 0.2 eV, DD-PBE0's by 49%, HISS's by 41% and r²SCAN's by 27%. HSE06's changes between metals were off by 17% of the measured changes, within our bar of 50%. HSE06's gap of amorphous InGaZnO₄ is 21% under measured ones, and DD-PBE0's and HISS's are 8 to 9% over.", "cell": {"atoms": "In60 Zn12 O102", "side_Å": 13.31, "film's_density_g/cm³": 6.63}, "site": "cell 2, site 143, an O that was chosen beside its cell's widest void", "cell's_gap_eV": {"r²SCAN": 0.89, "HSE06": 1.91, "DD-PBE0": 2.54, "HISS": 2.81, "HSE06, relaxed": 1.98}, "calculated_static_permittivity_in_the_correction": 15.4, "charges": [{"charge": "0", "starting_structures": "28, of which 5 shared their charge with a band, or had another spin on the molecule", "it_is": "a triplet O₂ molecule", "bonds": ["O–O at 1.210 Å"], "its_anions": [{"atom": "O", "its_metals_(and_how_many_O_each_has)": "none", "Bader_charge_e": -0.05, "spin": 0.93}, {"atom": "O", "its_metals_(and_how_many_O_each_has)": "none", "Bader_charge_e": -0.08, "spin": 0.89}], "from_the_chosen_site_Å": 2.92, "film's_change": {"furthest_move": "O by 0.15 Å"}, "its_own_atoms'_wavenumbers_cm⁻¹": [1543, 182, 165, 140, 114, 63], "formation_energy_eV": {"r²SCAN": 0.25, "HSE06": 0.66, "DD-PBE0": 0.66, "HISS": 0.6, "HSE06, relaxed": 0.65}, "to_add_for_a_free_energy_eV": {"against": "0.2 bar of O₂", "100 °C": 0.6, "250 °C": 0.82}}, {"charge": "−1", "starting_structures": "14, of which 5 shared their charge with a band, or had another spin on the molecule", "it_is": "a superoxide ion", "bonds": ["O–O at 1.318 Å"], "its_anions": [{"atom": "O", "its_metals_(and_how_many_O_each_has)": "In at 2.31 Å (5 O), In at 2.39 Å (4 O)", "Bader_charge_e": -0.47, "spin": 0.38}, {"atom": "O", "its_metals_(and_how_many_O_each_has)": "In at 2.35 Å (5 O)", "Bader_charge_e": -0.31, "spin": 0.55}], "from_the_chosen_site_Å": 3.53, "film's_change": {"furthest_move": "O by 0.87 Å", "move_over_0.5_Å": "2 O", "bonds_broken": "1 In–O", "bonds_made": "2 In–O"}, "atoms_within_3.5_Å_xyz": "O 0.11 -0.65 0.05; O -0.11 0.65 -0.05; In 0.83 1.64 -1.96; In 0.19 -2.22 -1.64; O 0.23 -0.23 -2.79; In -0.72 -2.21 1.67; O 2.61 0.86 -1.01; O -2.72 1.28 -0.52; Zn -2.99 0.11 1.02; O -2.55 -1.70 1.00; O 0.81 -1.47 2.80; O 0.23 -3.26 0.16; O 0.44 3.31 -0.79", "its_own_atoms'_wavenumbers_cm⁻¹": [1182, 427, 260, 247, 183, 151], "highest_filled_Kohn–Sham_level,_where_it's_over_the_valence_edge_and_lies_at_the_defect,_from_the_conduction_edge_eV": {"r²SCAN": -0.17, "HSE06": -1.27, "DD-PBE0": -1.91, "HISS": -2.31, "HSE06, relaxed": -1.17}, "formation_energy_eV": {"r²SCAN": 0.44, "HSE06": 0.64, "DD-PBE0": 0.35, "HISS": 0.04, "HSE06, relaxed": 0.61}, "of_which_the_images'_correction_in_r²SCAN_eV": 0.07, "to_add_for_a_free_energy_eV": {"against": "0.2 bar of O₂", "100 °C": 0.7}}, {"charge": "−2", "starting_structures": "40, of which 1 shared their charge with a band, or had no bond to hold it", "it_is": "a peroxide ion", "bonds": ["O–O at 1.496 Å"], "its_anions": [{"atom": "O", "its_metals_(and_how_many_O_each_has)": "Zn at 2.03 Å (4 O), In at 2.20 Å (4 O), In at 2.34 Å (4 O)", "Bader_charge_e": -0.75}, {"atom": "O", "its_metals_(and_how_many_O_each_has)": "In at 2.29 Å (5 O), In at 2.51 Å (5 O)", "Bader_charge_e": -0.73}], "from_the_chosen_site_Å": 3.53, "film's_change": {"furthest_move": "O by 0.86 Å", "move_over_0.5_Å": "2 O", "bonds_broken": "1 In–O", "bonds_made": "2 In–O"}, "atoms_within_3.5_Å_xyz": "O 0.65 0.16 -0.33; O -0.65 -0.16 0.33; Zn 2.20 -0.24 0.93; In 0.87 -1.63 -1.59; In 0.38 2.40 0.30; O 1.06 1.36 1.99; Zn -1.27 0.68 -2.32; O -1.18 2.23 -1.07; In -1.38 -2.27 0.82; In -0.82 0.40 2.77; O 0.22 -3.01 -0.18; O -0.63 -0.99 -2.79; In -2.84 1.35 0.27; O -2.91 -0.85 0.90; O 2.75 -1.56 -0.64; O -1.74 2.02 1.87; O -0.67 -1.68 2.75; O -3.13 0.35 -1.52", "its_own_atoms'_wavenumbers_cm⁻¹": [838, 460, 392, 344, 265, 232], "highest_filled_Kohn–Sham_level,_where_it's_over_the_valence_edge_and_lies_at_the_defect,_from_the_conduction_edge_eV": {"r²SCAN": -0.26, "HSE06": -1.31, "DD-PBE0": -1.95, "HISS": -2.26, "HSE06, relaxed": -1.33}, "formation_energy_eV": {"r²SCAN": 0.64, "HSE06": 0.79, "DD-PBE0": 0.22, "HISS": -0.28, "HSE06, relaxed": 0.71}, "of_which_the_images'_correction_in_r²SCAN_eV": 0.29, "to_add_for_a_free_energy_eV": {"against": "0.2 bar of O₂", "100 °C": 0.76}}], "between_the_charges'_forms_in_r²SCAN_Å": {"0 and −1": 0.7, "0 and −2": 3.3, "−1 and −2": 3.8}, "levels_from_the_conduction_edge_eV": {"(0/−2)": {"r²SCAN": 0.2, "HSE06": 0.06, "DD-PBE0": -0.22, "HISS": -0.44, "HSE06, relaxed": 0.03}, "(0/−1)": {"r²SCAN": 0.19, "HSE06": -0.03, "DD-PBE0": -0.31, "HISS": -0.56, "HSE06, relaxed": -0.04}, "(−1/−2)": {"r²SCAN": 0.2, "HSE06": 0.16, "DD-PBE0": -0.13, "HISS": -0.31, "HSE06, relaxed": 0.1}}, "correlation_energy_U,_the_second_electron's_level_less_the_first's_eV": {"r²SCAN": 0.01, "HSE06": 0.18, "DD-PBE0": 0.17, "HISS": 0.24, "HSE06, relaxed": 0.13}, "stablest_of_these_charges_at_the_conduction_edge,_before_any_hop": {"r²SCAN": "0", "HSE06": "−1", "DD-PBE0": "−2", "HISS": "−2", "HSE06, relaxed": "−1"}, "those_methods_agree_on_it": false, "notes": ["At charge −1, in r²SCAN, the highest filled level lies over the conduction edge or within 0.3 eV of it, so in a larger cell the band may take its electrons.", "At charge −2, in r²SCAN, the highest filled level lies over the conduction edge or within 0.3 eV of it, so in a larger cell the band may take its electrons.", "At charge −2, the film doesn't go back once the defect is undone, but in r²SCAN stays 0.06 eV over where it began."], "note_on_the_runs": "A run of rough relaxations has up to four, with the time of all and the steps of the longest.", "run_times": ["rough r²SCAN relaxations of a search, in our DFT code, 8 runs (174 to 176 atoms): 39 to 2,373 s each on 8 vCPUs (AMD EPYC, AMD EPYC 9755).", "rough r²SCAN relaxations of a search, in our DFT code, 29 runs (174 to 176 atoms): 97 to 2,461 s each on 4 vCPUs (AMD EPYC, Intel Xeon).", "relaxations with a learned potential, and not DFT, 2 runs (176 atoms): 8 s each on one shared H100.", "r²SCAN relaxation and single point, in our DFT code (176 atoms): 783 s on 16 vCPUs (AMD EPYC).", "single points in HSE06, DD-PBE0, HISS, with the search for lower states, in our DFT code, 3 runs (176 atoms): 41 to 214 s each on one H100.", "HSE06 relaxation and single point, in our DFT code, 3 runs (176 atoms): 32 to 92 s each on one H100.", "r²SCAN force constants by finite differences, in our DFT code, 4 runs (174 to 176 atoms): 363 to 2,125 s each on 8 vCPUs (AMD EPYC, AMD EPYC 9755).", "r²SCAN relaxation and single point, in our DFT code, 4 runs (174 to 176 atoms): 182 to 497 s each on 8 vCPUs (AMD EPYC, AMD EPYC 9755).", "the molecule O₂ in each method, in our DFT code (2 atoms): 76 s on one H200.", "single points in HSE06, DD-PBE0, HISS, with the search for lower states, in our DFT code (174 atoms): 1,539 s on 16 vCPUs (Intel Xeon).", "HSE06 relaxation and single point, in our DFT code (174 atoms): 1,966 s on 16 vCPUs (Intel Xeon).", "single points in r²SCAN, HSE06, DD-PBE0, HISS, with the search for lower states, in our DFT code (174 atoms): 3,506 s on 32 vCPUs (AMD EPYC).", "single points in HSE06, with the search for lower states, in our DFT code (174 atoms): 49 s on one H100."]}